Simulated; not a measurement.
{"material": "amorphous SiO₂/largely crystalline HfO₂ with an oxide layer of 50% Nb and 50% Zr, at 10.9×10¹⁴ cations/cm²", "family": "thinner and thicker dipole layers between amorphous silica and largely crystalline hafnia", "design": {"dopant": "Zr", "codopant": "Nb", "share": 50, "cations": 12}, "added_cations_1e14_per_cm2": {"Nb": 5.44, "Zr": 5.44}, "method": "Learned potentials made this structure. NEP89 quenched the two films, and PET-MAD relaxed them, and then, with every mass set to 25 u, melted the middle of the stack at 5000 K, held it at 3200 K for 4.5 ps, cooled it to 1400 K in 9 ps and then to 100 K, and relaxed it. r²SCAN at 500 eV (PAW, Γ point, dipole correction) then relaxed it for up to 12 steps, towards 0.12 eV/Å. Atoms tagged 0 stayed where the potentials put them, and those tagged 2 moved as one body. The undoped stacks' and crystalline oxides' values were calculated beforehand in the DFT code, with the same PAW files. A threshold shift is the vacuum step of a blank, which is the same stack with a layer of HfO₂, less this stack's. The blank's layer has as many cations as this one. What HSE06 adds to the blank is taken from a blank with eight. No cell was tested for whether bonds still join the silica to the hafnia.", "check_against_measurements": "At this dose the method failed its check. With La, Al and Y, mean shifts from the blank were 0.37 V off, where predicting no shift gives 0.29, though the three came out in the measured order. From the stack with no layer, which wasn't the check's zero, they were 0.20 V off. The measured values were interpolated or scaled from other doses, and the other elements and quantities are unchecked at this one. No measured shift was compared for Nb. No measured shift was compared for Zr.", "limits": "There is no silicon channel, gate metal or fixed charge, and the layer was put at the interface by hand. The potentials have no explicit long-range electrostatics. PET-MAD's energies favour large dipoles more than r²SCAN's do, so it probably exaggerates differences between layers. The slab's free faces can set its gap. The melt's height is fixed by an assumed volume for each oxide, which the added thickness mostly repeats.", "note": "This is one small glass. Its step scatters from glass to glass by 0.6 to 1.2 V, depending on the layer, so only the mean of many is a prediction. A state's shares are as the DFT code divides it among the atoms, and another division would give other shares.", "zero_of_the_shifts": "The blank only adds HfO₂ to HfO₂, which should shift nothing, yet its vacuum step lies 0.41 ± 0.05 V from that of the stack with no layer, for an unknown cause. So the zero of these shifts is unsure by about that much, and those from the blank were mostly more negative than the measured ones. This layer's mean shift is negative from the blank and positive from the stack with no layer, so the calculation doesn't show which way it moves a threshold.", "threshold_shift_of_all_cells_V": {"mean": -0.252, "standard_error": 0.07, "cells": 127, "mean_from_the_stack_with_no_layer": 0.148}, "r2SCAN": {"vacuum_step_hafnia_less_silica_eV": -1.672, "slab_gap_eV": 3.666, "highest_filled_state_shares": {"O": 0.95, "Si": 0.01, "Hf": 0.01, "Nb": 0.01, "Zr": 0.02}, "lowest_empty_state_shares": {"O": 0.3, "Si": 0.01, "Hf": 0.01, "Nb": 0.67, "Zr": 0.01}, "threshold_shift_V": -0.198, "largest_force_left_eV_per_angstrom": 0.087, "dopants": {"Nb": {"effective_coordination_number": 4.73, "oxygen_bond_angstrom": 1.917, "share_of_its_oxygens_on_Si": 0.36, "share_of_its_oxygens_on_Hf": 0.32}, "Zr": {"effective_coordination_number": 5.97, "oxygen_bond_angstrom": 2.121, "share_of_its_oxygens_on_Si": 0.15, "share_of_its_oxygens_on_Hf": 0.7}}, "Si_O_Si_bridges": 42, "oxygens_on_one_Si": 12, "O_O_bonds": 0}, "structure_from_the_learned_potentials": {"cell_angstrom": [10.5, 10.5, 31.0], "elements": "O Si Si O Si Si O O O O O O O O Si Si O Si O O Si O Si O O O O O O O O O Si Si Si Si O Si O O O O O O O O O Si Si Si O O Si O Si Si Si O O Si O Si O O O O O O O O Si O O O O Hf O Hf Hf O O Hf O O Hf O O O O O O O O O Hf O O O O Hf Hf O Hf Hf Hf O O Hf O Hf O O Hf Hf Hf O Hf O Hf Hf O Hf O O O O O O O O O O O O Hf O O Hf O O Hf Hf O O Nb O O Zr Zr Zr O O O O Nb O O O Nb O O O Nb O O Nb O O O O Zr O O O O Zr O O O Nb O O Zr", "tags": "001111010100100111101010100001111000001110011111100001000101111000001001212112212111211222221112121212211222212222211212111111122121111222211212111111111111111111111111111111111111111", "positions_angstrom": [[3.792, 8.636, 7.707], [7.759, 6.128, 5.974], [10.104, 0.966, 9.422], [6.868, 9.242, 14.298], [0.279, 8.467, 9.009], [0.334, 1.589, 11.623], [2.529, 9.743, 5.778], [3.82, 5.685, 9.832], [0.84, 8.974, 7.581], [9.645, 7.324, 9.069], [9.82, 1.981, 8.109], [0.315, 0.647, 6.089], [1.08, 1.029, 10.224], [5.934, 2.507, 5.683], [5.158, 8.145, 8.448], [7.448, 1.716, 16.012], [7.927, 3.456, 11.993], [3.13, 1.3, 9.178], [5.09, 9.56, 12.215], [5.305, 6.587, 8.066], [8.148, 5.508, 15.661], [7.894, 6.068, 7.585], [2.408, 6.497, 10.44], [7.062, 10.428, 5.638], [6.562, 3.033, 9.765], [6.581, 5.103, 5.526], [7.075, 1.338, 7.836], [5.059, 8.904, 5.4], [7.426, 7.683, 5.565], [5.097, 8.521, 9.986], [4.918, 6.256, 14.086], [6.162, 0.482, 10.258], [7.357, 4.192, 10.622], [0.003, 4.905, 6.113], [1.467, 10.311, 6.862], [2.9, 5.617, 5.907], [6.392, 8.9, 7.705], [5.436, 4.038, 5.991], [1.502, 5.14, 10.522], [1.569, 7.749, 9.784], [9.386, 1.55, 10.796], [0.161, 3.307, 5.959], [8.515, 2.015, 5.787], [6.299, 5.302, 11.141], [4.355, 0.655, 17.598], [3.428, 4.081, 12.069], [2.854, 2.819, 9.791], [7.458, 3.5, 13.523], [6.098, 1.624, 9.088], [7.073, 1.446, 6.217], [10.377, 5.223, 7.712], [4.625, 1.343, 8.415], [3.629, 8.592, 6.071], [8.578, 4.899, 9.765], [6.535, 8.962, 6.066], [9.963, 1.967, 6.489], [4.356, 5.309, 8.331], [1.046, 3.013, 11.851], [9.2, 5.596, 5.392], [2.239, 3.747, 11.022], [3.514, 0.176, 10.328], [4.945, 9.988, 10.681], [9.924, 9.839, 9.378], [1.372, 5.433, 5.439], [4.016, 4.548, 5.32], [2.956, 5.472, 7.532], [5.168, 4.098, 7.606], [2.117, 0.875, 7.936], [8.02, 4.858, 14.183], [3.246, 7.139, 5.499], [9.157, 5.873, 8.564], [7.821, 2.195, 14.467], [4.279, 7.475, 25.68], [0.748, 1.286, 21.511], [0.781, 10.29, 25.635], [6.011, 0.199, 21.593], [4.237, 3.929, 22.018], [0.781, 3.67, 24.145], [4.281, 8.921, 24.158], [7.886, 9.177, 18.309], [6.033, 5.085, 23.664], [2.46, 5.307, 21.585], [9.552, 6.856, 19.908], [7.746, 1.307, 21.891], [4.28, 3.669, 24.148], [4.292, 9.17, 21.984], [4.235, 1.224, 21.823], [6.033, 10.334, 23.674], [0.78, 5.035, 25.62], [7.778, 10.289, 25.635], [7.783, 5.036, 25.62], [2.531, 5.083, 23.664], [7.764, 4.007, 21.943], [0.794, 3.978, 22.024], [2.513, 0.109, 21.596], [7.778, 2.231, 25.676], [6.181, 8.156, 16.73], [7.778, 7.476, 25.679], [2.531, 9.247, 20.125], [6.03, 6.331, 25.25], [7.884, 8.028, 20.265], [4.279, 2.229, 25.678], [0.781, 8.923, 24.161], [2.868, 5.198, 18.122], [7.766, 2.798, 20.279], [2.531, 2.555, 23.863], [9.531, 7.808, 23.869], [7.78, 8.922, 24.159], [9.529, 10.335, 23.679], [6.078, 5.506, 21.584], [6.03, 7.808, 23.868], [2.53, 10.336, 23.676], [9.53, 6.33, 25.25], [9.529, 1.088, 25.26], [2.53, 6.331, 25.25], [0.798, 9.227, 22.006], [9.605, 5.361, 21.504], [0.78, 2.231, 25.675], [9.454, 0.227, 21.618], [6.03, 1.084, 25.257], [4.199, 6.446, 21.654], [0.75, 8.058, 20.225], [0.829, 6.538, 21.687], [9.38, 9.751, 16.168], [2.446, 3.943, 20.074], [5.884, 4.218, 20.055], [9.184, 1.345, 19.812], [9.53, 2.556, 23.865], [4.284, 10.287, 25.632], [0.768, 9.216, 18.325], [4.282, 5.035, 25.621], [5.87, 9.478, 19.96], [0.546, 1.603, 18.148], [9.653, 3.894, 20.069], [5.752, 9.785, 17.935], [9.531, 5.083, 23.663], [6.029, 2.556, 23.864], [7.779, 3.67, 24.146], [2.531, 7.809, 23.868], [2.772, 6.436, 16.624], [0.785, 2.653, 19.982], [2.53, 1.086, 25.258], [7.886, 6.51, 21.771], [0.78, 7.476, 25.679], [7.815, 8.804, 15.846], [4.198, 8.672, 15.2], [5.203, 1.112, 14.666], [4.286, 2.72, 20.334], [9.635, 10.38, 18.132], [4.639, 5.65, 12.242], [4.844, 5.917, 18.125], [6.136, 7.004, 20.106], [0.529, 2.553, 15.295], [1.148, 4.078, 17.834], [1.759, 0.999, 14.484], [4.202, 3.415, 18.339], [1.856, 0.175, 16.116], [9.276, 4.613, 16.411], [10.363, 3.108, 16.837], [9.597, 9.376, 20.142], [4.358, 4.406, 16.09], [6.21, 2.752, 16.385], [5.885, 4.263, 17.845], [0.428, 0.804, 13.032], [7.531, 3.623, 18.409], [4.926, 9.859, 14.051], [8.797, 1.808, 16.93], [8.551, 7.068, 15.537], [2.953, 2.529, 14.551], [6.044, 1.623, 20.014], [2.627, 10.35, 18.101], [6.908, 0.239, 16.419], [2.652, 1.308, 19.769], [5.785, 3.643, 13.539], [3.122, 6.941, 11.806], [4.277, 7.947, 20.223], [2.454, 6.593, 19.66], [6.717, 5.474, 16.439], [4.016, 8.71, 18.218], [4.697, 2.975, 14.95], [3.059, 0.045, 13.627], [7.738, 9.237, 21.934], [4.644, 6.758, 16.009]]}, "structure_after_r2SCAN": {"cell_angstrom": [10.5, 10.5, 31.0], "elements": "O Si Si O Si Si O O O O O O O O Si Si O Si O O Si O Si O O O O O O O O O Si Si Si Si O Si O O O O O O O O O Si Si Si O O Si O Si Si Si O O Si O Si O O O O O O O O Si O O O O Hf O Hf Hf O O Hf O O Hf O O O O O O O O O Hf O O O O Hf Hf O Hf Hf Hf O O Hf O Hf O O Hf Hf Hf O Hf O Hf Hf O Hf O O O O O O O O O O O O Hf O O Hf O O Hf Hf O O Nb O O Zr Zr Zr O O O O Nb O O O Nb O O O Nb O O Nb O O O O Zr O O O O Zr O O O Nb O O Zr", "tags": "001111010100100111101010100001111000001110011111100001000101111000001001212112212111211222221112121212211222212222211212111111122121111222211212111111111111111111111111111111111111111", "positions_angstrom": [[3.792, 8.636, 7.707], [7.759, 6.128, 5.974], [10.069, 0.981, 9.421], [6.727, 9.53, 14.286], [0.238, 8.479, 8.994], [0.265, 1.634, 11.606], [2.529, 9.743, 5.778], [3.789, 5.707, 9.821], [0.84, 8.974, 7.581], [9.601, 7.341, 9.058], [9.82, 1.981, 8.109], [0.315, 0.647, 6.089], [1.027, 1.034, 10.244], [5.934, 2.507, 5.683], [5.158, 8.145, 8.448], [7.257, 2.039, 15.948], [7.904, 3.596, 11.968], [3.134, 1.304, 9.162], [4.973, 9.606, 12.212], [5.305, 6.587, 8.066], [7.987, 5.822, 15.557], [7.894, 6.068, 7.585], [2.342, 6.487, 10.408], [7.062, 10.428, 5.638], [6.555, 3.037, 9.759], [6.581, 5.103, 5.526], [7.075, 1.338, 7.836], [5.059, 8.904, 5.4], [7.426, 7.683, 5.565], [5.103, 8.518, 9.991], [4.862, 6.577, 13.928], [6.137, 0.485, 10.262], [7.336, 4.241, 10.562], [0.003, 4.905, 6.113], [1.467, 10.311, 6.862], [2.9, 5.617, 5.907], [6.392, 8.9, 7.705], [5.436, 4.038, 5.991], [1.477, 5.105, 10.491], [1.512, 7.732, 9.75], [9.336, 1.627, 10.757], [0.161, 3.307, 5.959], [8.515, 2.015, 5.787], [6.271, 5.379, 10.985], [4.149, 1.019, 17.505], [3.446, 4.151, 12.053], [2.858, 2.806, 9.805], [7.367, 3.782, 13.459], [6.098, 1.625, 9.087], [7.073, 1.446, 6.217], [10.377, 5.223, 7.712], [4.625, 1.343, 8.415], [3.629, 8.592, 6.071], [8.6, 4.885, 9.741], [6.535, 8.962, 6.066], [9.963, 1.967, 6.489], [4.356, 5.309, 8.331], [1.097, 2.99, 11.894], [9.2, 5.596, 5.392], [2.256, 3.75, 11.03], [3.48, 0.16, 10.292], [4.912, 9.99, 10.662], [9.887, 9.856, 9.362], [1.372, 5.433, 5.439], [4.016, 4.548, 5.32], [2.956, 5.472, 7.532], [5.168, 4.098, 7.606], [2.117, 0.875, 7.936], [7.915, 5.17, 14.073], [3.246, 7.139, 5.499], [9.157, 5.873, 8.564], [7.697, 2.506, 14.433], [4.016, 8.021, 25.581], [0.489, 1.789, 21.384], [0.518, 10.835, 25.536], [5.767, 0.696, 21.487], [4.001, 4.453, 21.915], [0.518, 4.215, 24.046], [4.018, 9.467, 24.059], [7.672, 9.504, 18.165], [5.77, 5.63, 23.565], [2.208, 5.811, 21.484], [9.3, 7.315, 19.823], [7.5, 1.81, 21.809], [4.017, 4.214, 24.049], [4.056, 9.702, 21.89], [3.984, 1.739, 21.738], [5.77, 10.88, 23.575], [0.517, 5.58, 25.522], [7.515, 10.834, 25.536], [7.52, 5.581, 25.522], [2.268, 5.629, 23.566], [7.502, 4.514, 21.831], [0.542, 4.499, 21.926], [2.261, 0.625, 21.496], [7.515, 2.777, 25.577], [5.987, 8.442, 16.663], [7.515, 8.021, 25.58], [2.281, 9.726, 20.062], [5.766, 6.876, 25.152], [7.61, 8.482, 20.185], [4.015, 2.775, 25.58], [0.518, 9.468, 24.062], [2.645, 5.65, 18.02], [7.527, 3.263, 20.183], [2.268, 3.1, 23.764], [9.268, 8.354, 23.77], [7.517, 9.468, 24.06], [9.266, 10.88, 23.58], [5.801, 5.974, 21.464], [5.766, 8.354, 23.769], [2.267, 10.881, 23.577], [9.266, 6.875, 25.152], [9.266, 1.633, 25.161], [2.267, 6.876, 25.152], [0.521, 9.75, 21.905], [9.348, 5.852, 21.398], [0.517, 2.777, 25.576], [9.199, 0.713, 21.507], [5.767, 1.629, 25.158], [3.94, 6.962, 21.595], [0.485, 8.548, 20.143], [0.58, 7.043, 21.594], [9.196, 10.11, 16.114], [2.215, 4.416, 19.997], [5.621, 4.684, 19.925], [8.9, 1.786, 19.701], [9.266, 3.102, 23.766], [4.021, 10.833, 25.533], [0.535, 9.635, 18.265], [4.018, 5.58, 25.522], [5.669, 9.941, 19.85], [0.338, 1.987, 18.076], [9.41, 4.355, 19.975], [5.51, 10.104, 17.81], [9.268, 5.629, 23.564], [5.765, 3.101, 23.765], [7.516, 4.216, 24.047], [2.268, 8.355, 23.769], [2.591, 6.751, 16.44], [0.567, 3.146, 19.857], [2.267, 1.631, 25.159], [7.616, 7.004, 21.666], [0.517, 8.021, 25.58], [7.655, 9.102, 15.84], [4.062, 9.023, 15.186], [5.104, 1.438, 14.461], [4.042, 3.201, 20.244], [9.393, 10.788, 18.048], [4.637, 5.782, 12.138], [4.634, 6.282, 17.94], [5.853, 7.455, 19.992], [0.351, 2.843, 15.19], [0.963, 4.434, 17.743], [1.606, 1.258, 14.408], [3.941, 3.816, 18.207], [1.672, 0.485, 16.061], [9.097, 4.933, 16.332], [10.196, 3.436, 16.722], [9.316, 9.827, 20.046], [4.224, 4.732, 15.894], [5.988, 3.05, 16.279], [5.639, 4.612, 17.702], [0.249, 0.878, 13.031], [7.281, 4.0, 18.291], [4.811, 10.14, 13.986], [8.595, 2.167, 16.88], [8.402, 7.383, 15.479], [2.801, 2.782, 14.508], [5.792, 2.104, 19.94], [2.407, 10.778, 18.03], [6.712, 0.57, 16.352], [2.427, 1.788, 19.679], [5.71, 3.968, 13.418], [3.032, 6.969, 11.766], [4.023, 8.441, 20.173], [2.238, 7.049, 19.564], [6.54, 5.782, 16.3], [3.762, 9.107, 18.165], [4.549, 3.275, 14.791], [2.928, 0.32, 13.573], [7.475, 9.74, 21.838], [4.485, 7.046, 15.836]]}, "run_times": ["melt and quench of 2 cells with the learned potential PET-MAD, 64 runs (183 atoms): 2,606 to 5,944 s each on 4 vCPUs (AMD EPYC, Intel Xeon).", "r²SCAN relaxation, 127 runs (183 atoms): 111 to 763 s each on 16 vCPUs (AMD EPYC, Intel Xeon).", "HSE06 single point, 4 runs (183 atoms): 611 to 882 s each on 16 vCPUs (AMD EPYC, Intel Xeon)."]}